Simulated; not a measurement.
{"formula": "Mg3Au2Ga", "space_group": "Immm", "property": "orbital make-up of the electronic states", "method": {"name": "r²SCAN, with Löwdin's projections of the states", "program": "our DFT code", "known_error": "In our tests on 61 crystals, our DFT code and VASP agreed within 0.05 eV on a centre and 1 point on a share nine times in ten, but another choice of orbitals often changes a share by 10 to 60% of itself, and typically moves a centre by 0.1 eV, or by 0.3 for an early metal's d and 0.7 for a metal's p."}, "notes": ["Our DFT code projects the states on free atoms' orbitals, made orthogonal by Löwdin's method, and our own script averages over energy, so counts and shares are approximate.", "A shell's centre is the mean energy of the middle 80% of its filled states, over all its element's atoms, and its marks are the means around their 10% and 90% points. Its count includes its share of the bonds, so a formally empty shell has one too.", "Energies are from the Fermi level, and states are counted down to −12 eV, or −17 for Ga 4s and Ga 4p. A shell may have gaps between its marks, so its centre is a mean and needn't be a level. Weight in a distant band can pull a mark far out, and the centre too.", "Densities of states are of both spins, and are converged to about 5%, except beside narrow peaks and in dips. Those at the Fermi level are averaged over about 0.1 eV, so beside a steep edge they take in its tail.", "These states are calculated without spin–orbit coupling, which would split Au 5d."], "caution": "Some of these results are doubtful; see the notes after them.", "structure": {"cell": {"a": 3.988, "b": 3.969, "c": 14.404}, "sites": [["Mg", "2a", 0, 0, 0], ["Mg", "4j", 0.5, 0, 0.3196], ["Au", "4j", 0.5, 0, 0.1311], ["Ga", "2c", 0.5, 0.5, 0]], "relaxed_in": "r²SCAN", "starting_structure": "a calculated one from the Alexandria database"}, "values": {"filled_shells": {"Au 5d": {"electrons_per_atom": 9.8, "centre_eV": -5.24, "lower_mark_eV": -5.9, "upper_mark_eV": -4.3}, "Ga 4s": {"electrons_per_atom": 1.6, "centre_eV": -6.44, "lower_mark_eV": -9.3, "upper_mark_eV": -1.8}, "Ga 4p": {"electrons_per_atom": 3.1, "centre_eV": -3.33, "lower_mark_eV": -6.9, "upper_mark_eV": -0.5}}, "states_at_the_fermi_level_per_eV_per_atom": 0.3, "mean_states_per_eV_per_atom_in_ranges_from_the_fermi_level": {"−1.5 to 0 eV": 0.31, "−0.3 to 0 eV": 0.29, "0 to 0.3 eV": 0.34, "0 to 1.5 eV": 0.31}, "shares_at_the_fermi_level_percent": {"Ga 4p": 35, "Au 5d": 6, "Ga 4s": 3, "the rest": 55}, "states_at_the_fermi_level_per_eV_per_atom_of_its_element": {"Au 5d": 0.055, "Ga 4s": 0.06, "Ga 4p": 0.64}}, "ground_state": {"method": "r²SCAN", "program": "our DFT code", "energy_above_hull_meV_per_atom": 52, "magnetic_order": "none"}, "notes_on_the_results": {"notes": ["Within 1.5 eV of the Fermi level the density of states, per eV and atom and averaged over about 0.1 eV, is highest (0.35) at +0.50 eV. Within 1.5 eV of the Fermi level it is lowest (0.26) at +1.35 eV.", "The rest of the states lies in shells that aren't named, such as most elements' outer s, or in no orbital, as between the atoms. At the Fermi level it is so large that the named shells are a poor description. Most metals' empty p shells aren't projected on, so their neighbours' counts and shares take in part of that weight.", "The remaining notes are on the crystal's structure and ground state.", "Another structure of this formula, one from Alexandria in space group P4/mmm, lies 19 meV per atom below the crystal."]}, "run_times": {"this_property": ["Our DFT code, r²SCAN single point with density of states (6 atoms, 9×9×9 k-mesh, 17×17×17 k-mesh for the density of states): 40 s on 16 vCPUs (Intel Xeon)."]}}